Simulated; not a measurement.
{"step": "cyclo[C(CH3)N(CH3)SiHN(CH3)]* → SiHN(C(CH3)(NCH3))(CH3)*", "face": "Ni(111)", "about": "Part of a network of reactions for the thermal atomic layer deposition of Ni on itself. The slab was cut from the crystal at rev-vdW-DF2's lattice (a = 3.497 Å), and is 6.1 Å thick, with its lowest 50% of atoms held. It's a magnet in rev-vdW-DF2, with up to 0.7 μB on an atom, and the learned potentials that proposed its structures take no spin. In rev-vdW-DF2's tests of this slab with Cl, CO and an adatom, a finer k-mesh than the energies' moved an energy of adsorption by up to 0.01 eV (0.8%), a wider cell (where the site was the same) by 0.007 eV (0.4%), and more held layers by 0.01 eV (0.6%), where the percentages are of those energies' mean size. r²SCAN+rVV10 makes the clean slab a stronger magnet than rev-vdW-DF2 does (0.81 μB an atom against 0.65), and can stand apart on it: counted from CH₄ and H₂, it puts a C atom 0.48 eV higher, against at most 0.13 on the pure metals without spin.", "method": "Plane-wave PAW DFT in our DFT code. rev-vdW-DF2 made the structures and vibrations, from starts that learned potentials proposed, and r²SCAN+rVV10, optB88-vdW and RPBE are single points on those structures. optB88-vdW is close kin to rev-vdW-DF2, so their agreement shows little, and RPBE has no dispersion, so it binds large fragments too weakly. A star marks what is adsorbed. Each fragment is alone in its cell on a clean face, where a film that grows is crowded and rough. Energies are electronic, with no zero-point energy unless they say so. The slab is Ni64, with its lowest 32 atoms held, in a cell of 0.85 nm² by 25 Å, with a dipole correction. Its k-mesh is 2×2 shifted for structures and 3×3 shifted for energies, which are extrapolated from a Gaussian smearing of 0.2 eV. Each energy had a search for lower electronic states. rev-vdW-DF2's also tested for a magnet, and the other methods have spin only where it found one. Wavenumbers are with the slab held still, so by the reduced mass the stretch of a bond to one of its atoms is too low, by up to about half where that atom is much the lighter. Reactants and products are each at their lowest found, and apart, from runs that aren't among those timed here. Atoms count as bonded within 1.22 times the sum of their covalent radii plus 0.1 Å, and hollows of different stacking aren't told apart.", "search": "The learned potential PET-MAD began 18 scans and 40 guesses with the bonds half made, and refined the lowest, which it also tried at 24 other places. Another learned potential climbed from 32 copies of the lowest tops. DFT tried 2 of the lowest paths, and a lower one may exist. Moves between sites and conformers are taken to be faster than the step. One calculator jumped between all these structures, which is the likely cause of any warning on its trajectory's energy.", "known_errors": ["Against 15 barriers of small molecules on Ru, Rh, Ir and NiAl, derived from measurements (three are those of functionals that match molecular beams, one of them RPBE), the mean absolute error was 0.41 eV (46% of the mean size) in rev-vdW-DF2, 0.50 (55%) in r²SCAN+rVV10, 0.35 (39%) in optB88-vdW and 0.16 (18%) in RPBE. On average rev-vdW-DF2 put the 7 from the gas 0.56 eV (77%) too low, the 5 splittings on the surface 0.29 eV (31%) too low and the 3 recombinations 0.28 eV (22%) too high. In rev-vdW-DF2, 29 differences between them of over 0.2 eV (0.87 on average) were 58% off, and 86% had the right sign. So rev-vdW-DF2 missed our pass mark (0.2 eV and 25%, with differences under 50% off and 85% right in sign). RPBE met it. Trends between faces are barely tested. No measured case had a halogen, a precursor or a large ligand, or was on Mo or a silicide.", "A random 162 steps were searched again on PET-MAD alone, about three times as hard and from another seed. In rev-vdW-DF2 its top was over 0.1 eV lower (about 14% of a typical barrier) in 24, and that much higher in 11. Only 10 of the lower ones were converged saddles that lead to the products, and those were at most 0.5 eV lower.", "As a test of the program alone, VASP made r²SCAN+rVV10 single points on the same structures for 1099 steps of smaller fragments without spin. Its barriers differed from our DFT code's by a mean 0.004 eV (0.6% of their mean size), and by at most 0.03."], "outcome": "The top is a saddle that was converged on DFT's forces, with a negative curvature along its mode. DFT relaxations from its two sides gave the structures before and after it. Those could stop at 0.05 eV/Å, so either may be a shelf and no true minimum.", "top_above_the_reactants_eV": {"r²SCAN+rVV10": 0.2, "optB88-vdW": 0.26, "RPBE": 0.3}, "reaction_energy_eV": {"r²SCAN+rVV10": -0.55, "optB88-vdW": -0.42, "RPBE": -0.56, "signs": "agree"}, "rates": {"about": "By transition-state theory, at kT/h over the highest in free energy of the top and the two sides, with no tunnelling, diffusion or count of equivalent paths. Where two fragments meet, a constant is per site, and is to be multiplied by both coverages. The adsorbate's atoms vibrate harmonically on a rigid slab, with imaginary modes and those under 50 cm⁻¹ raised to that, which understates the entropy of what is loosely bound.", "°C": [200, 300, 400], "forward": {"rev-vdW-DF2_zero_point_change_to_the_top_eV": -0.02, "rev-vdW-DF2_prefactor_over_the_top_at_300_°C_per_s": "3.9e+12", "log10_rate_constant_per_s": {"rev-vdW-DF2": [10.4, 10.8, 11.1], "r²SCAN+rVV10": [10.7, 11.0, 11.3], "optB88-vdW": [10.0, 10.5, 10.8], "RPBE": [9.5, 10.1, 10.5], "range": [1.2, 0.9, 0.8], "range_without_RPBE": [0.7, 0.5, 0.5]}}, "backward": {"rev-vdW-DF2_zero_point_change_to_the_top_eV": -0.05, "rev-vdW-DF2_prefactor_over_the_top_at_300_°C_per_s": "3.0e+12", "log10_rate_constant_per_s": {"rev-vdW-DF2": [6.6, 7.7, 8.4], "r²SCAN+rVV10": [5.0, 6.3, 7.3], "optB88-vdW": [5.6, 6.9, 7.7], "RPBE": [3.8, 5.4, 6.4], "range": [2.8, 2.3, 2.0], "range_without_RPBE": [1.6, 1.4, 1.1]}}}, "in_rev-vdW-DF2": {"apart": {"cyclo[C(CH3)N(CH3)SiHN(CH3)]*": "C to 1 Ni; N to 1 Ni (×2); Si to 3 Ni", "SiHN(C(CH3)(NCH3))(CH3)*": "N to 1 Ni (×2); Si to 3 Ni"}, "along_the_path": {"before": {"eV_against_the_top_on_the_structures_mesh": -0.22, "parting_N6–Si11_Å": 1.88, "bonded": "C to 1 Ni; N to 1 Ni (×2); Si to 3 Ni"}, "top": {"eV_against_the_top_on_the_structures_mesh": 0.0, "parting_N6–Si11_Å": 2.13, "bonded": "C to 1 Ni; N to 1 Ni (×2); Si to 4 Ni"}, "after": {"eV_against_the_top_on_the_structures_mesh": -0.33, "parting_N6–Si11_Å": 2.83, "bonded": "C to 1 Ni; N to 2 Ni; Si to 3 Ni; N to 1 Ni"}}, "at_the_top": {"bonds_to_the_slab_Å": {"C5–Ni(s)": [2.09], "N6–Ni(s)": [2.03], "Si11–Ni(s)": [2.19, 2.25, 2.52, 2.85], "N13–Ni(s)": [2.03]}, "own_bonds_Å": {"C1–C5": 1.5, "C5–N6": 1.43, "N6–C7": 1.47, "N6–Si11": 2.13, "Si11–H12": 1.5, "C5–N13": 1.39, "Si11–N13": 1.9, "N13–C14": 1.46}, "bader_charge_e": 0.17, "bader_charges_e": {"C1": 0.02, "C5": 0.63, "N6": -1.16, "C7": 0.3, "Si11": 1.75, "N13": -1.3, "C14": 0.33}, "work_function_eV": {"clean": 5.33, "with_it": 3.64}, "d_band_centre_of_the_bonded_atoms_when_clean_eV": -1.46, "moment_of_the_cell_μB": {"clean": 41.45, "with_it": 39.76}, "largest_move_of_a_slab_atom_Å": 0.27, "wavenumbers_cm-1": "174i 59 88 152 163 178 196 198 208 222 238 253 262 297 346 376 477 515 560 592 710 740 872 996 1009 1082 1091 1101 1118 1140 1222 1316 1349 1386 1395 1408 1412 1422 1426 1427 1437 2067 2892 2897 2899 2969 2973 2992 2996 2998 3026", "structure_Å": "C1 0.00 0.00 2.97; H2 -0.46 -0.99 2.85; H3 -0.75 0.76 2.69; H4 0.27 0.14 4.03; C5 1.23 0.12 2.11; N6 1.84 1.38 1.84; C7 1.63 2.46 2.82; H8 2.26 3.32 2.52; H9 0.59 2.80 2.84; H10 1.94 2.14 3.83; Si11 3.70 0.35 1.76; H12 4.20 0.70 3.14; N13 2.25 -0.81 2.17; C14 2.20 -2.04 2.96; H15 1.26 -2.59 2.78; H16 2.30 -1.80 4.03; H17 3.04 -2.69 2.65; Ni(s) 1.57 -0.80 0.26; Ni(s) 2.79 1.51 0.06; Ni(s) 4.14 -0.79 -0.05; Ni(s) 5.28 1.39 0.09"}}, "run_times": ["a search for a fragment's poses with the learned potential PET-MAD (81 atoms): 869 s on 16 vCPUs (AMD EPYC).", "a search for a step's saddles with the learned potential PET-MAD (81 atoms): 1,330 s on 16 vCPUs (AMD EPYC).", "rev-vdW-DF2 search for a saddle and its ends in our DFT code, with the learned potential PET-MAD choosing the steps, 2 runs (81 atoms): 1,438 to 1,569 s each on 16 vCPUs (AMD EPYC, Intel Xeon).", "rev-vdW-DF2 relaxation of a slab in our DFT code (64 atoms): 78 s on 16 vCPUs (AMD EPYC).", "rev-vdW-DF2 single point on a slab in our DFT code, with a search for lower electronic states, 3 runs (64 to 81 atoms): 123 to 652 s each on 16 vCPUs (AMD EPYC, Intel Xeon).", "r²SCAN+rVV10 single point on a slab in our DFT code, with a search for lower electronic states, 2 runs (64 to 81 atoms): 859 to 1,533 s each on 16 vCPUs (AMD EPYC, Intel Xeon).", "optB88-vdW single point on a slab in our DFT code, with a search for lower electronic states, 2 runs (64 to 81 atoms): 174 to 463 s each on 16 vCPUs (AMD EPYC, Intel Xeon).", "RPBE single point on a slab in our DFT code, with a search for lower electronic states, 2 runs (64 to 81 atoms): 169 to 187 s each on 16 vCPUs (Intel Xeon).", "searches for saddles and their ends with a learned potential, and not DFT (81 atoms): 32 s on one shared H100.", "rev-vdW-DF2 relaxation of a held top in our DFT code, with the learned potential PET-MAD choosing the steps (81 atoms): 125 s on 16 vCPUs (AMD EPYC).", "rev-vdW-DF2 force constants of an adsorbate by finite differences in our DFT code, 3 runs (81 atoms): 779 to 2,569 s each on 16 vCPUs (AMD EPYC, Intel Xeon)."]}